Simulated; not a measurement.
{"formula": "C10H8Cl4O6Pb", "space_group": "C2/c", "property": "Bader charges", "method": {"name": "r²SCAN+rVV10, with Bader's analysis of the density", "program": "our DFT code", "known_error": "In our tests on over 100 crystals, our DFT code's and VASP's mean charges of an element differed by 0.01 e in the median, and by about 0.3 e at most, in perchlorates, where our DFT code's match a calculation with all the electrons."}, "notes": ["Sites are numbered by element in the order of the structure's list, and are given only where an element's atoms differ by 0.05 e or more.", "A Bader charge is not an oxidation state: in a salt it's usually smaller, and in an alloy it also counts how the atoms share the space.", "Our own script averages the atoms' charges, and gives any maximum of the density on a bond between two like atoms of a non-metal or metalloid to those atoms.", "The values leave out spin–orbit coupling.", "The remaining notes are on the crystal's structure and ground state.", "The gap in r²SCAN+rVV10 is typically 20 to 30% too narrow, by our tests."], "caution": "The crystal's structure or ground state is in some doubt; see the notes after the results.", "structure": {"cell": {"a": 12.976, "b": 15.784, "c": 7.795, "beta": 96.84}, "sites": [["Pb", "4e", 0, 0.048, 0.25], ["H", "8f", 0.1599, 0.123, 0.5217], ["H", "8f", 0.1851, 0.4113, 0.5262], ["H", "8f", 0.1924, 0.318, 0.6547], ["H", "8f", 0.2306, 0.4174, 0.7499], ["C", "8f", 0.1323, 0.1012, 0.8732], ["C", "8f", 0.1434, 0.247, 1.0047], ["C", "8f", 0.1932, 0.1788, 0.9368], ["C", "8f", 0.1999, 0.3179, 0.0673], ["C", "8f", 0.2298, 0.3786, 0.6337], ["O", "8f", 0.1007, 0.0534, 0.9851], ["O", "8f", 0.1166, 0.0873, 0.7144], ["O", "8f", 0.1659, 0.1355, 0.4002], ["Cl", "8f", 0.0116, 0.243, 1.0107], ["Cl", "8f", 0.1372, 0.4038, 0.1435]], "relaxed_in": "r²SCAN+rVV10", "starting_structure": "a measured one from the Crystallography Open Database"}, "values": {"mean_charges_e": {"Pb": 1.54, "H": 0.18, "C": 0.52, "O": -1.23, "Cl": -0.19}, "charges_of_unlike_sites_e": {"H1": 0.63, "H2": 0.03, "H3": 0.02, "H4": 0.03, "C1": 1.79, "C2": 0.14, "C3": 0.06, "C4": 0.13, "C5": 0.48, "O1": -1.26, "O2": -1.25, "O3": -1.19}, "mean_basin_volumes_Å3": {"Pb": 21.1, "H": 5.9, "C": 8.3, "O": 15.6, "Cl": 29.6}}, "ground_state": {"method": "r²SCAN+rVV10", "program": "our DFT code", "energy_above_hull_meV_per_atom": 291, "magnetic_order": "none"}, "notes_on_the_results": {"notes": ["The basins leave out 8% of the cell, where the density is under 0.001 electrons per bohr³.", "The remaining notes are on the crystal's structure and ground state.", "Its volume ends 5% smaller than in the measured structure from which it began."]}, "run_times": {"this_property": ["Our DFT code, r²SCAN+rVV10 single point with Bader charges (58 atoms, 54 k-points): 37 s on 16 vCPUs (AMD EPYC)."]}}